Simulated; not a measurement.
{"formula": "EuZn2P2", "space_group": "P-3m1", "property": "the elastic constants, and the bulk, shear and Young's moduli, in HSE06", "method": {"name": "small strains in HSE06, starting from the crystal as relaxed in HSE06", "program": "dft", "run_in": "HSE06", "as_run": ["The DFT code strained the relaxed crystal in HSE06. Its stresses aren't corrected for its coarse k-mesh, since we make no such correction for a magnetic insulator."], "in_general": "The crystal is relaxed in HSE06, with D3 dispersion if its ground state is in HSE06+D3 or has layers, chains or molecules, and strained slightly along each independent direction, in its magnetic order. Each cell's atoms are relaxed on a coarse k-mesh, and r²SCAN's change of stress on a fine one corrects for that, except in magnetic, correlated or nearly gapless insulators. The moduli are Hill's means at 0 K. The DFT code relaxes the crystal and each strained cell's atoms, and gives the stresses. Our own scripts combine them and fit the constants."}, "notes": ["The DFT code strained the relaxed crystal in HSE06. Its stresses aren't corrected for its coarse k-mesh, since we make no such correction for a magnetic insulator."], "structure": {"cell": {"a": 4.089, "c": 7.008}, "sites": [["Eu", "1a", 0, 0, 0], ["Zn", "2d", "1/3", "2/3", 0.3689], ["P", "2d", "1/3", "2/3", 0.7296]], "relaxed_in": "HSE06", "starting_structure": "a calculated one from the Materials Project"}, "values": {"bulk_modulus_in_HSE06_in_GPa": 68, "shear_modulus_in_HSE06_in_GPa": 49, "Young's_modulus_in_HSE06_in_GPa": 118}, "notes_on_the_results": {"notes": ["Elastic constants in GPa (atoms relaxed under strains of about 1%, x along a and y in the plane of a and b): C₁₁ = 146, C₁₂ = 33.1, C₁₃ = 33.5, C₃₃ = 121, C₄₄ = 43.2, C₁₄ = 7.9.", "A polycrystal, by Hill's mean: bulk modulus 68.0 GPa, shear modulus 48.6 GPa, Young's modulus 118 GPa, Poisson's ratio 0.21."]}, "run_times": {"this_calculation": ["HSE06 relaxation in a fixed cell for the elastic constants, 5 runs (5 atoms, 144 k-points, spin-polarised): from 24 s (4 steps) to 37 s (3 steps) on 16 vCPUs, summing to 2.6 min."]}}